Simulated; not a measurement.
{"formula": "Ba4AgTlI2", "space_group": "P2/m", "property": "orbital make-up of the electronic states", "method": {"name": "r²SCAN+rVV10, with Löwdin's projections of the states", "program": "our DFT code", "known_error": "In our tests on 61 crystals, our DFT code and VASP agreed within 0.05 eV on a centre and 1 point on a share nine times in ten, but another choice of orbitals often changes a share by 10 to 60% of itself, and typically moves a centre by 0.1 eV, or by 0.3 for an early metal's d and 0.7 for a metal's p."}, "notes": ["Our DFT code projects the states on free atoms' orbitals, made orthogonal by Löwdin's method, and our own script averages over energy, so counts and shares are approximate.", "A shell's centre is the mean energy of the middle 80% of its filled states, over all its element's atoms, and its marks are the means around their 10% and 90% points. Its count includes its share of the bonds, so a formally empty shell has one too.", "Energies are from the Fermi level, and states are counted down to −12 eV, or −17 for Ba 5p, Tl 6s, Tl 6p and I 5p. A shell may have gaps between its marks, so its centre is a mean and needn't be a level. Weight in a distant band can pull a mark far out, and the centre too.", "Densities of states are of both spins, and are converged to about 5%, except beside narrow peaks and in dips. Those at the Fermi level are averaged over about 0.1 eV, so beside a steep edge they take in its tail.", "The rest of the states lies in shells that aren't named, such as most elements' outer s, or in no orbital, as between the atoms. Most metals' empty p shells aren't projected on, so their neighbours' counts and shares take in part of that weight.", "The empty d shell of Ba is projected on for the shares, and not for the counts.", "The d shell of Ba is wide enough to take in part of the neighbours' states, so its weight at the Fermi level can be too high.", "These states are calculated without spin–orbit coupling, which would split Ba 5p, I 5p and Tl 6p."], "caution": "The crystal's structure or ground state is in some doubt; see the notes after the results.", "structure": {"cell": {"a": 8.313, "b": 4.736, "c": 9.273, "beta": 107.01}, "sites": [["Ba", "2m", 0.252, 0, 0.7695], ["Ba", "2n", 0.2405, 0.5, 0.2235], ["Ag", "1a", 0, 0, 0], ["Tl", "1e", 0.5, 0.5, 0], ["I", "1f", 0, 0.5, 0.5], ["I", "1g", 0.5, 0, 0.5]], "relaxed_in": "r²SCAN+rVV10", "starting_structure": "a calculated one from the Alexandria database"}, "values": {"filled_shells": {"Ba 5p": {"electrons_per_atom": 6.0, "centre_eV": -14.59, "lower_mark_eV": -14.9, "upper_mark_eV": -14.3}, "Ag 4d": {"electrons_per_atom": 9.9, "centre_eV": -4.99, "lower_mark_eV": -5.1, "upper_mark_eV": -4.9}, "Tl 6s": {"electrons_per_atom": 1.7, "centre_eV": -6.24, "lower_mark_eV": -6.5, "upper_mark_eV": -5.6}, "Tl 6p": {"electrons_per_atom": 3.4, "centre_eV": -0.55, "lower_mark_eV": -3.2, "upper_mark_eV": -0.2}, "I 5p": {"electrons_per_atom": 5.7, "centre_eV": -4.99, "lower_mark_eV": -5.4, "upper_mark_eV": -4.6}}, "states_at_the_fermi_level_per_eV_per_atom": 0.54, "mean_states_per_eV_per_atom_in_ranges_from_the_fermi_level": {"−1.5 to 0 eV": 0.5, "−0.3 to 0 eV": 0.77, "0 to 0.3 eV": 0.57, "0 to 1.5 eV": 0.76}, "shares_at_the_fermi_level_percent": {"Ba 5d": 60, "Tl 6p": 22, "I 5p": 1, "the rest": 17}, "states_at_the_fermi_level_per_eV_per_atom_of_its_element": {"Ba 5d": 0.64, "Ag 4d": 0.015, "Tl 6s": 0.009, "Tl 6p": 0.95, "I 5p": 0.02}}, "ground_state": {"method": "r²SCAN+rVV10", "program": "our DFT code", "energy_above_hull_meV_per_atom": 61, "magnetic_order": "ferromagnetic", "kind_of_order_is_decided_in_this_method": false}, "notes_on_the_results": {"notes": ["Within 1.5 eV of the Fermi level the density of states, per eV and atom and averaged over about 0.1 eV, is highest (1.03) at the upper end of that range. Unaveraged, it is under 0.002, as in a gap or a very light band, from about −2.13 to −1.43 eV.", "The remaining notes are on the crystal's structure and ground state.", "The magnetic order is undecided, since no order with opposed spins was tried. DFT often gives a metal weak moments that the real one lacks, so this one's may not be real."]}, "run_times": {"this_property": ["Our DFT code, r²SCAN+rVV10 single point with density of states, 8 runs (8 atoms, 1,008-point k-mesh for the density of states, spin-polarised): from 1.8 min (160 k-points) to 8.9 min (462 k-points) on 16 vCPUs, summing to 39 min.", "Of these, the runs added for the analysis of the shells (methods run: r²SCAN+rVV10) used 5.0 vCPU-hours.", "Of these, the runs added for the analysis of the Fermi level (methods run: r²SCAN+rVV10) used 5.3 vCPU-hours.", "A calculation may also rest on runs that weren't added for it."]}}